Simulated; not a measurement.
{"formula": "SrPt4Ga2Al", "space_group": "R-3m", "property": "plasma frequency and Fermi velocity", "method": {"name": "r²SCAN", "program": "The DFT code and BoltzTraP2 26.3.1", "known_error": "In our tests on 28 metals, its plasma frequencies missed the measured ones by 13% in the median and were mostly too high, most of all in the magnets Fe and FeSn, at 1.7 and 2.6 times the measured."}, "notes": ["BoltzTraP2 interpolated the bands from 1008 irreducible k-points. The sums over the Fermi surface are at 300 K, without spin–orbit coupling. The plasma frequency is Drude's, unscreened. All electrons are taken to have one mean free path λ, which isn't calculated. Correlations that make electrons heavier are left out."], "structure": {"cell": {"a": 4.283, "c": 27.514}, "sites": [["Sr", "3a", 0, 0, 0], ["Pt", "6c", 0, 0, 0.1387], ["Pt", "6c", 0, 0, 0.4114], ["Ga", "6c", 0, 0, 0.2435], ["Al", "3b", 0, 0, 0.5]], "relaxed_in": "r²SCAN", "starting_structure": "a calculated one from the Alexandria database"}, "values": {"plasma_frequency_eV": 5.34, "rms_fermi_velocity_1e5_m_per_s": 6.96, "resistivity_times_mean_free_path_1e-16_ohm_m2": 13.3, "lowest_plasma_frequency_eV": 3.53, "highest_plasma_frequency_eV": 6.04, "resistivity_times_mean_free_path_along_best_axis_1e-16_ohm_m2": 10.2, "resistivity_times_mean_free_path_along_worst_axis_1e-16_ohm_m2": 33.2}, "ground_state": {"method": "r²SCAN", "program": "dft", "energy_above_hull_meV_per_atom": 117, "magnetic_order": "none"}, "notes_on_the_results": {"notes": ["The plasma frequency is 6.04 eV in the ab plane and 3.53 along c, with a root mean square of 5.34. On their own k-mesh, these sums have 0.41 states per eV and atom at the Fermi level.", "The resistivity times λ is 10.2 × 10⁻¹⁶ Ω m² in the ab plane and 33.2 along c, with a harmonic mean of 13.3."]}, "run_times": {"this_property": ["r²SCAN single point with band energies, 2 runs (8 atoms, 392 k-points): 27 s (bands at 66 k-points) and 39 s (bands at 144 k-points) on 4 vCPUs (Intel Xeon).", "r²SCAN single point with band energies, 5 runs (8 atoms, 392 k-points): from 15 s (bands at 438 k-points) to 25 s (bands at 1,008 k-points) on 16 vCPUs (Intel Xeon), summing to 1.7 min.", "BoltzTraP2, band interpolation and Boltzmann transport, 4 runs (8 atoms, 4 bands): from 10 s (66 irreducible k-points) to 14 s (1,008 irreducible k-points) on 4 vCPUs (AMD EPYC), summing to 45 s.", "Together these used 35 vCPU-minutes."]}}